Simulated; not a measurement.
{"material": "amorphous Si₆₀Mg₄₀ oxide", "family": "silicate glasses and oxynitrides", "design": {"base": "Si", "second": "Mg", "second_percent": 40, "third": null, "third_percent": 0, "fourth": null, "fourth_percent": 0, "nitrogen": 0}, "nominal_atomic_percent": {"Mg": 15.38, "O": 61.54, "Si": 23.08}, "method": "One cell of this glass, which learned potentials quenched from the melt and DFT then relaxed. One cell's values scatter about the glass's. Springs kept the hot anions from pairing. So fast a quench leaves more disorder than a real glass has, and the composition may really crystallise or unmix. VASP then calculated the cells in r²SCAN+rVV10 at one k-point, without spin. A cell counts as relaxed if no force is over 0.15 eV/Å. A learned potential proposes how the ions follow a strain or a field, and directions in which it slides are pinned. That can leave one cell's modulus a fifth too high. The moduli are Voigt's averages, an upper bound. Neighbours are counted within 1.32 times the cation's usual distance to its three nearest anions, and their means are over the cations. The mean bond length averages each kind of bond's median. The formation energy is from the elements' crystals and molecules, whose runs had their own cutoff and k-meshes, with no correction. The electrons' responses are plain r²SCAN's. The spectrum is of independent electrons on a finer mesh, with the empty bands raised by HSE06's shift. Tauc's line is fitted where α is 30,000 to 200,000 per cm, and no gap is given where it ends well below the cells' lowest transitions. The index is at 633 nm, from ε∞ in a finite field, with that spectrum's dispersion.", "check_against_measurements": {"summary": "Against measurements on dense films and bulk glasses of oxides and oxynitrides, this method's mean error, and its root-mean-square error in a change, were: density 1% low and 5% (45 cases); Young's modulus 18% low and 21% (29 cases); index 1% high and 3% (34 cases); dielectric constant κ 3% low and 37% (76 cases); Tauc gap 13% low and 23% (31 cases, and 1 with no value). Over amorphous materials of all sorts, they were 1% high and 2% for 50 bond lengths, and 1% high and 13% for 53 coordination numbers. No formation energy or thermal conductivity was compared.", "properties": {"density": {"bar": "met", "least_change_taken_as_resolved": "12%"}, "Young's modulus": {"bar": "missed, with an error in a change of 21% (23% among films), against a bar of 11% and 64% for predicting no change", "least_change_taken_as_resolved": "26%"}, "refractive index": {"bar": "missed, with an error in a change of 4.1% among films, against a bar of 3.5% and 19% for predicting no change", "least_change_taken_as_resolved": "7%"}, "dielectric constant κ": {"bar": "missed, with an error in a change of 37% (45% among films), against a bar of 15% and 90% for predicting no change", "least_change_taken_as_resolved": "57%"}, "Tauc gap": {"bar": "missed, with an error in a change of 23%, against a bar of 9% and 39% for predicting no change", "least_change_taken_as_resolved": "26%"}, "mean bond length": {"bar": "missed, with an error in a change of 2.7% among films, against a bar of 2% and 22% for predicting no change", "least_change_taken_as_resolved": "4%"}, "mean coordination number": {"bar": "missed, with an error in a change of 13% (15% among films), against a bar of 10% and 69% for predicting no change", "least_change_taken_as_resolved": "17%"}}}, "atoms_in_the_cell": {"Mg": 16, "O": 62, "Si": 23}, "density_g_per_cm3": 2.679, "youngs_modulus_gpa": 88.656, "mean_coordination": 4.333, "mean_bond_length_angstrom": 1.808, "formation_energy_ev_per_atom": -2.973, "bulk_modulus_gpa": 68.167, "shear_modulus_gpa": 34.544, "failures": [], "structure_from_the_learned_potential": {"cubic_cell_side_angstrom": 10.811, "positions_angstrom": {"Mg": [[5.336, 9.862, 9.418], [10.727, 0.864, 3.06], [5.32, 4.873, 7.671], [9.574, 8.717, 3.904], [6.907, 4.49, 4.768], [0.184, 4.326, 2.018], [2.945, 5.039, 10.05], [9.128, 0.068, 6.63], [0.675, 6.585, 4.826], [10.228, 1.845, 10.282], [7.822, 3.815, 8.844], [1.886, 4.237, 6.93], [0.919, 9.368, 8.664], [7.281, 8.718, 0.612], [10.009, 3.136, 4.874], [4.477, 7.477, 0.183]], "O": [[5.992, 8.235, 4.057], [3.731, 3.81, 7.431], [0.514, 1.005, 8.907], [3.289, 1.816, 3.218], [4.544, 10.466, 3.779], [5.934, 7.991, 9.694], [1.182, 6.032, 2.935], [9.186, 1.411, 4.115], [8.817, 9.135, 5.718], [3.86, 1.649, 8.905], [4.578, 7.648, 6.976], [6.81, 5.516, 8.822], [9.441, 4.303, 3.265], [6.555, 0.633, 8.428], [3.749, 6.026, 3.549], [1.178, 10.424, 6.883], [10.614, 3.787, 0.007], [7.06, 10.75, 3.874], [3.935, 3.628, 10.697], [3.045, 6.3, 0.884], [9.502, 6.149, 1.546], [0.685, 8.528, 5.037], [9.639, 4.606, 8.383], [2.845, 3.934, 4.771], [3.188, 1.076, 0.405], [8.46, 4.539, 6.008], [9.655, 6.789, 4.158], [7.319, 5.965, 3.29], [5.76, 1.787, 10.674], [9.957, 8.674, 0.378], [4.007, 9.378, 0.023], [2.746, 6.039, 6.169], [7.512, 1.166, 6.112], [4.025, 9.988, 8.056], [2.098, 2.071, 6.918], [2.466, 4.085, 2.153], [2.606, 10.188, 2.169], [8.19, 7.173, 10.325], [7.658, 7.799, 7.745], [7.13, 10.421, 10.614], [6.807, 2.71, 4.11], [6.491, 3.142, 7.645], [0.771, 2.698, 3.46], [9.866, 6.828, 6.899], [10.346, 1.669, 6.505], [3.882, 6.089, 8.759], [5.894, 7.473, 1.504], [1.362, 9.785, 0.04], [10.712, 6.352, 10.106], [3.178, 9.217, 5.632], [5.728, 9.824, 6.021], [1.787, 0.124, 4.417], [1.412, 4.61, 8.842], [10.394, 0.668, 0.98], [5.247, 5.131, 5.588], [8.287, 2.099, 9.84], [10.72, 9.71, 2.643], [1.957, 7.841, 8.021], [0.209, 4.708, 5.986], [4.806, 1.542, 6.494], [9.81, 9.341, 8.028], [8.068, 8.363, 2.456]], "Si": [[3.211, 6.988, 7.597], [4.175, 2.12, 10.428], [2.352, 3.089, 3.442], [7.041, 1.07, 9.986], [8.985, 5.829, 3.098], [9.636, 7.096, 0.237], [3.112, 0.228, 3.431], [2.653, 5.744, 2.342], [5.864, 9.808, 4.415], [3.772, 5.314, 5.024], [4.383, 9.245, 6.732], [0.8, 1.164, 7.352], [6.31, 1.634, 7.136], [0.015, 4.808, 9.569], [1.656, 9.676, 5.495], [9.067, 8.267, 7.07], [2.86, 10.315, 0.579], [9.675, 5.219, 6.772], [10.807, 9.908, 1.053], [7.596, 1.391, 4.407], [7.089, 7.074, 9.067], [6.751, 7.495, 2.843], [3.666, 2.229, 7.439]]}}, "structure_relaxed_by_dft": {"cubic_cell_side_angstrom": 10.79, "positions_angstrom": {"Mg": [[5.34, 9.851, 9.416], [10.719, 0.852, 3.054], [5.305, 4.864, 7.664], [9.549, 8.68, 3.899], [6.887, 4.47, 4.759], [0.184, 4.267, 2.012], [2.944, 5.027, 10.041], [9.105, 0.084, 6.597], [0.671, 6.557, 4.803], [10.21, 1.847, 10.279], [7.809, 3.808, 8.812], [1.881, 4.24, 6.899], [0.888, 9.352, 8.663], [7.24, 8.685, 0.622], [9.993, 3.12, 4.868], [4.443, 7.49, 0.203]], "O": [[6.012, 8.185, 4.088], [3.722, 3.82, 7.379], [0.507, 1.023, 8.897], [3.342, 1.816, 3.284], [4.518, 10.352, 3.722], [5.91, 7.978, 9.71], [1.167, 5.972, 2.923], [9.176, 1.393, 4.103], [8.78, 9.126, 5.697], [3.861, 1.672, 8.87], [4.581, 7.645, 6.993], [6.803, 5.509, 8.792], [9.43, 4.265, 3.256], [6.56, 0.618, 8.396], [3.73, 6.05, 3.55], [1.155, 10.406, 6.879], [10.614, 3.775, 0.011], [7.029, 10.726, 3.843], [4.034, 3.666, 10.644], [3.021, 6.293, 0.874], [9.474, 6.115, 1.529], [0.671, 8.493, 5.041], [9.628, 4.581, 8.366], [2.832, 3.958, 4.776], [3.139, 1.144, 0.382], [8.429, 4.505, 6.007], [9.629, 6.753, 4.154], [7.303, 5.918, 3.28], [5.737, 1.692, 10.66], [9.963, 8.648, 0.367], [4.021, 9.416, 0.067], [2.744, 6.055, 6.167], [7.489, 1.177, 6.071], [4.024, 9.989, 8.063], [2.089, 2.072, 6.89], [2.53, 4.064, 2.148], [2.533, 10.261, 2.147], [8.174, 7.162, 10.298], [7.598, 7.819, 7.729], [7.179, 10.372, 10.566], [6.796, 2.709, 4.047], [6.459, 3.127, 7.641], [0.799, 2.684, 3.445], [9.801, 6.815, 6.912], [10.319, 1.688, 6.486], [3.88, 6.071, 8.753], [5.852, 7.446, 1.524], [1.362, 9.781, 0.016], [10.699, 6.334, 10.076], [3.165, 9.189, 5.649], [5.71, 9.825, 6.007], [1.787, 0.12, 4.43], [1.426, 4.589, 8.818], [10.387, 0.669, 0.99], [5.248, 5.144, 5.58], [8.273, 2.111, 9.821], [10.7, 9.669, 2.646], [1.949, 7.839, 8.032], [0.206, 4.715, 5.968], [4.791, 1.533, 6.454], [9.769, 9.339, 8.017], [8.053, 8.312, 2.446]], "Si": [[3.204, 6.983, 7.602], [4.185, 2.138, 10.392], [2.381, 3.085, 3.45], [7.051, 1.05, 9.958], [8.971, 5.792, 3.083], [9.621, 7.076, 0.231], [3.111, 0.227, 3.44], [2.652, 5.728, 2.336], [5.854, 9.765, 4.402], [3.769, 5.334, 5.025], [4.378, 9.238, 6.738], [0.792, 1.174, 7.339], [6.293, 1.622, 7.108], [0.026, 4.791, 9.544], [1.643, 9.645, 5.5], [9.019, 8.266, 7.06], [2.841, 10.355, 0.563], [9.643, 5.208, 6.759], [0.005, 9.883, 1.056], [7.578, 1.387, 4.366], [7.061, 7.07, 9.052], [6.735, 7.448, 2.848], [3.659, 2.236, 7.4]]}}, "run_times": ["melt and quench on the learned potential PET-MAD-S 1.6 (with VASP's single points, to correct its pressure), 4 runs (99 atoms): 5,955 to 6,135 s each on 4 vCPUs (AMD EPYC).", "r²SCAN+rVV10 relaxation in VASP, 6 runs (99 to 101 atoms): 175 to 725 s each on 16 vCPUs (AMD EPYC, Intel Xeon).", "r²SCAN response to a field in VASP, 4 runs (99 to 101 atoms): 761 to 1,679 s each on 16 vCPUs (AMD EPYC).", "r²SCAN+rVV10 force constants in VASP, 4 runs (99 to 101 atoms): 388 to 607 s each on 16 vCPUs (AMD EPYC, Intel Xeon).", "r²SCAN+rVV10 elastic constants in VASP, 6 runs (99 to 101 atoms): 575 to 927 s each on 16 vCPUs (AMD EPYC, Intel Xeon).", "HSE06 levels in VASP, 4 runs (99 to 101 atoms): 75 to 143 s each on 16 vCPUs (AMD EPYC, Intel Xeon).", "r²SCAN optical spectrum in VASP, 4 runs (99 to 101 atoms): 360 to 590 s each on 16 vCPUs (AMD EPYC, Intel Xeon).", "melt and quench on the learned potential PET-MAD-S 1.6, 2 runs (101 atoms): 4,524 to 4,582 s each on 4 vCPUs (AMD EPYC)."]}